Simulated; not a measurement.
{"formula": "ThOSe", "space_group": "P4/nmm", "property": "the gap and the moments in a hybrid functional", "method": {"name": "a hybrid functional, starting from the crystal as relaxed in r²SCAN", "program": "dft", "settings": {"hybrid": "r2SCAN0"}, "run_in": "r²SCAN0", "as_run": ["The DFT code calculated the crystal as relaxed in r²SCAN, with no atom moved, in r²SCAN0, which has 25% exact exchange at every range, with the rest of exchange and correlation from r²SCAN."], "in_general": "Bands and any moments are made self-consistent in the hybrid from the ground state's magnetic order, with atoms held and without spin–orbit coupling. The less a crystal screens, the more exact exchange it needs. In our tests against 125 nonmagnetic solids' measured gaps, HSE06 was mostly nearer where PBE0 gave under 5 eV, which averaged 0.5 too wide. PBE0 was nearer above. Beyond 6.5 eV both fell short. The DFT code gives the levels and the moments, and our own scripts find the band edges among them."}, "notes": ["The DFT code calculated the crystal as relaxed in r²SCAN, with no atom moved, in r²SCAN0, which has 25% exact exchange at every range, with the rest of exchange and correlation from r²SCAN."], "values": {"band_gap_by_r²SCAN0_in_eV": 2.59}, "structure": {"origin_choice": 2, "cell": {"a": 4.038, "c": 7.071}, "sites": [["Th", "2c", 0.25, 0.25, 0.1876], ["O", "2a", 0.75, 0.25, 0], ["Se", "2c", 0.25, 0.25, 0.6384]], "relaxed_in": "r²SCAN", "starting_structure": "a measured one from the Crystallography Open Database"}, "notes_on_the_results": {"notes": ["Band gap (r²SCAN0): 2.59 eV, direct, at Γ. r²SCAN's own gap is 1.23 eV, and direct."]}, "run_times": {"this_calculation": ["r²SCAN0 single point (6 atoms, 128 k-points): 11 s on 16 vCPUs (AMD EPYC)."]}}